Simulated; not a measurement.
{"formula": "Ba4RhAu2", "space_group": "C2/m", "property": "magnetic ground state among collinear orders", "method": {"name": "r²SCAN", "program": "dft", "known_error": "On metals with no moment on V to Ni or in an f shell in our tests, it told rightly whether a magnet has a net moment or is an antiferromagnet in 4 of 7, gave moments to 7 of 18 that have no magnetic order, and made weak magnets' moments several times too large. Its competing phases and elements may have used any of our builds. Put on one zero, their energies agreed within 0.13 meV per atom in nine of ten, but about one magnetic run in fifty ended in another state."}, "notes": ["The values with spin–orbit coupling rest on a further run, with no atom moved and the spins started along c. All the others leave it out."], "caution": "Some of these results are doubtful; see the notes after them.", "values": {"magnetic_order": "ferromagnetic", "kind_of_order_is_decided_in_this_method": false, "net_moment_μB_per_formula_unit": 0.27, "magnetisation_T": 0.012, "spin_polarisation_at_fermi_level_percent": -5, "with_spin_orbit": {"net_spin_moment_μB_per_formula_unit": 0.35}, "without_it_on_the_same_k_points": {"net_spin_moment_μB_per_formula_unit": 0.33}, "list_of_orders": [{"order": "parallel spins", "energy_meV_per_magnetic_atom": 0}, {"order": "no moments", "energy_meV_per_magnetic_atom": 8.8}]}, "structure": {"cell": {"a": 16.751, "b": 4.65, "c": 7.853, "beta": 116.53}, "sites": [["Ba", "4i", 0.1214, 0, 0.8043], ["Ba", "4i", 0.3838, 0, 0.7294], ["Rh", "2a", 0, 0, 0], ["Au", "4i", 0.2548, 0, 0.2557]], "relaxed_in": "r²SCAN", "starting_structure": "a calculated one from the Alexandria database"}, "ground_state": {"method": "r²SCAN", "program": "dft", "energy_above_hull_meV_per_atom": 58}, "notes_on_the_results": {"notes": ["By their coarse meshes of k-points, the list's energies can be several meV off.", "The polarisation is averaged over about 0.1 eV, and is negative since it favours the minority spin.", "The magnetic order is undecided, since no order with opposed spins was tried. The values are for parallel spins. The moment lies between the atoms. DFT often gives a metal weak moments that the real one lacks, so this one's may not be real.", "This is the lowest state found from two collinear starts. The list's distances and energies, per Rh, are from rougher runs with fewer k-points, on the structure relaxed from parallel spins. With the two compared states relaxed and with the full k-points, the best other state lies 6.3 meV per Rh higher. Most of the moment lies outside the spheres of the atoms that count as magnetic, so these energies aren't couplings between those atoms' spins."]}}